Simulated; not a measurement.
{"material": "amorphous SiO₂/largely crystalline HfO₂ with an oxide layer of 50% Gd and 50% Zr", "family": "dipole layers between amorphous silica and largely crystalline hafnia", "design": {"dopant": "Gd", "codopant": "Zr", "share": 50}, "added_cations_1e14_per_cm2": {"Gd": 3.63, "Zr": 3.63}, "method": "Learned potentials made this structure. NEP89 quenched the two films, and PET-MAD relaxed them, and then, with every mass set to 25 u, melted the middle of the stack at 5000 K, held it at 3200 K for 4.5 ps, cooled it to 1400 K in 9 ps and then to 100 K, and relaxed it. r²SCAN in VASP at 420 eV (PAW, Γ point, dipole correction) then relaxed it for up to 12 steps, towards 0.12 eV/Å. Atoms tagged 0 stayed where the potentials put them, and those tagged 2 moved as one body. A threshold shift is the vacuum step of a blank, which is the same stack with a layer of HfO₂, less this stack's. The learned potential is poor for open 4f shells, so it melted Y in place of Gd, and only the DFT relaxation tells the two apart. There Gd is trivalent, with its 4f electrons held in the core, so their levels are left out of the gap. Our DFT code has no PAW file of Eu, Gd or Yb with 4f in the core, so VASP calculated these cells. The undoped ones are our DFT code's.", "check_against_measurements": "This method missed its check: for six elements, differences between mean shifts were 0.32 V off, where 0.25 was allowed and predicting no change gives 0.44. That supports a large change's direction, and not its size. The other quantities are unchecked. Measured with Gd alone, in other stacks: about −0.35 V from a cap of unknown dose, though +0.11 V without the gate's silicon overlayer (Caraveo-Frescas et al., Applied Physics Letters, 2012). No measured shift was compared for Zr.", "limits": "There is no silicon channel, gate metal or fixed charge, and the layer was put at the interface by hand. The potentials have no explicit long-range electrostatics. PET-MAD's energies favour large dipoles more than r²SCAN's do, so it probably exaggerates differences between layers. The slab's free faces can set its gap. The melt's height is fixed by an assumed volume for each oxide, which the added thickness mostly repeats.", "note": "This is one small glass. Its step scatters from glass to glass by 0.6 to 1.2 V, depending on the layer, so only the mean of many is a prediction. A state's shares are of its weight inside VASP's PAW spheres, and another division would give other shares.", "zero_of_the_shifts": "The blank only adds HfO₂ to HfO₂, which should shift nothing, yet its vacuum step lies 0.26 ± 0.05 V from that of the stack with no layer, for an unknown cause. So the zero of these shifts is unsure by about that much, and those from the blank were mostly more negative than the measured ones. This layer's mean shift is negative from the blank and positive from the stack with no layer, so the calculation doesn't show which way it moves a threshold.", "threshold_shift_of_all_cells_V": {"mean": -0.202, "standard_error": 0.063, "cells": 128, "mean_from_the_stack_with_no_layer": 0.063}, "r2SCAN": {"vacuum_step_hafnia_less_silica_eV": -2.631, "slab_gap_eV": 3.369, "highest_filled_state_shares": {"O": 0.92, "Si": 0.02, "Hf": 0.0, "Zr": 0.0, "Gd": 0.06}, "lowest_empty_state_shares": {"O": 0.14, "Si": 0.0, "Hf": 0.85, "Zr": 0.01, "Gd": 0.0}, "threshold_shift_V": 0.935, "largest_force_left_eV_per_angstrom": 0.285, "dopants": {"Gd": {"effective_coordination_number": 5.17, "oxygen_bond_angstrom": 2.292, "share_of_its_oxygens_on_Si": 0.61, "share_of_its_oxygens_on_Hf": 0.28}, "Zr": {"effective_coordination_number": 4.53, "oxygen_bond_angstrom": 2.037, "share_of_its_oxygens_on_Si": 0.19, "share_of_its_oxygens_on_Hf": 0.62}}, "Si_O_Si_bridges": 43, "oxygens_on_one_Si": 10, "O_O_bonds": 0}, "structure_from_the_learned_potentials": {"cell_angstrom": [10.5, 10.5, 29.0], "elements": "O O O O O Si Si O O O O O O O Si O O Si O O O Si Si Si Si O O Si O O O Si O Si O O O O O O O Si O O O Si O Si O O Si Si O O Si O Si O O Si Si O O O Si O Si O O Si O Si O O O O Hf Hf O Hf Hf O O O O O O O O Hf O O Hf Hf O Hf O Hf Hf O O O Hf O Hf Hf O Hf O Hf O O O O Hf O Hf Hf O Hf O Hf O Hf O O O O O O O O O O O O O O O Hf Hf Hf O O Zr Gd O O O Zr O Gd O O Gd O O Zr Gd Zr O O O O O O", "tags": "0001000011000001111000010111010011111001001001101011111011010011100111102112122122111112222121222111112112221121221212221112111222121122212121121111111111111111111111", "positions_angstrom": [[8.595, 2.858, 5.049], [7.49, 2.323, 7.359], [4.572, 2.184, 7.643], [4.204, 2.793, 10.427], [8.938, 7.068, 8.3], [7.246, 3.088, 5.95], [4.482, 1.883, 6.054], [7.182, 4.684, 6.232], [8.104, 3.172, 11.862], [2.97, 0.872, 9.262], [0.291, 10.341, 7.713], [3.583, 8.041, 5.597], [9.866, 8.601, 6.007], [5.073, 6.066, 6.161], [10.054, 2.414, 5.651], [10.302, 4.411, 11.461], [2.435, 4.506, 11.658], [4.351, 1.714, 9.213], [6.2, 1.636, 12.685], [5.875, 2.416, 5.37], [7.478, 7.368, 6.199], [3.532, 6.531, 6.201], [8.811, 2.454, 8.281], [3.442, 6.97, 14.923], [6.568, 6.095, 6.736], [8.824, 3.671, 9.305], [0.312, 9.46, 12.659], [5.053, 10.199, 11.008], [2.935, 6.519, 7.722], [3.699, 5.028, 9.454], [10.207, 0.818, 5.313], [3.209, 9.513, 6.185], [3.938, 0.125, 12.122], [9.491, 9.72, 11.773], [3.934, 7.25, 11.929], [5.539, 0.786, 9.872], [9.003, 1.15, 9.169], [2.65, 5.409, 5.387], [6.499, 6.269, 8.357], [4.202, 9.143, 10.112], [4.184, 0.282, 5.809], [2.167, 3.931, 5.928], [1.169, 5.676, 9.666], [8.343, 9.506, 7.826], [10.048, 2.59, 7.261], [7.736, 6.63, 9.345], [2.518, 0.066, 17.076], [9.527, 10.202, 8.723], [8.126, 5.625, 10.561], [0.786, 3.398, 5.225], [3.84, 4.294, 10.859], [4.918, 6.239, 12.59], [9.622, 9.473, 10.171], [1.66, 9.138, 10.037], [1.083, 5.388, 11.3], [2.064, 4.099, 7.563], [2.899, 9.737, 9.285], [5.073, 4.843, 11.778], [1.741, 9.798, 5.589], [8.834, 4.175, 10.845], [8.673, 8.107, 7.031], [3.147, 9.31, 7.787], [0.926, 6.709, 12.194], [6.403, 7.018, 12.813], [7.071, 8.14, 11.765], [3.262, 2.797, 5.524], [2.335, 5.307, 8.633], [7.1, 7.84, 10.201], [6.235, 9.503, 11.864], [7.813, 1.81, 12.744], [8.568, 8.414, 12.329], [0.245, 10.005, 6.123], [4.002, 2.75, 23.884], [10.202, 4.991, 18.209], [7.956, 0.856, 18.146], [1.56, 2.75, 23.945], [9.238, 0.844, 19.681], [2.709, 4.499, 23.519], [9.21, 7.999, 21.93], [9.392, 7.968, 19.874], [0.121, 6.248, 22.42], [9.25, 9.754, 23.881], [7.374, 6.012, 16.802], [3.945, 0.156, 14.991], [4.638, 2.998, 15.142], [5.477, 7.988, 18.395], [4.729, 4.545, 18.028], [9.25, 2.754, 23.883], [6.808, 2.751, 23.938], [2.708, 0.999, 23.518], [6.489, 1.002, 22.12], [5.134, 6.135, 20.249], [7.955, 4.501, 23.512], [3.577, 4.377, 19.746], [1.56, 9.748, 23.944], [0.123, 2.751, 22.415], [9.212, 1.007, 21.927], [0.664, 3.031, 17.981], [3.919, 1.096, 19.832], [8.062, 9.523, 19.852], [8.67, 8.834, 15.15], [0.221, 0.955, 18.282], [2.709, 7.998, 23.521], [2.67, 6.343, 19.646], [1.531, 6.441, 17.75], [5.371, 6.252, 22.41], [6.485, 4.502, 22.121], [7.956, 8.0, 23.513], [7.374, 4.181, 19.045], [6.52, 9.885, 18.586], [3.962, 1.002, 21.933], [0.207, 8.036, 18.295], [6.809, 6.252, 23.936], [4.002, 9.754, 23.89], [4.289, 9.564, 16.615], [3.96, 8.005, 21.934], [3.936, 7.947, 19.745], [7.958, 1.002, 23.51], [1.237, 1.0, 22.129], [0.124, 9.749, 22.414], [10.391, 6.272, 20.409], [9.054, 4.74, 19.852], [4.957, 2.788, 20.305], [5.371, 2.751, 22.412], [2.15, 4.503, 18.1], [2.459, 1.92, 13.637], [2.512, 2.51, 19.486], [1.235, 4.502, 22.133], [1.562, 6.249, 23.951], [4.005, 6.252, 23.887], [0.03, 9.794, 20.25], [6.81, 9.752, 23.938], [2.823, 8.171, 17.809], [5.265, 9.8, 20.314], [9.207, 4.507, 21.928], [3.958, 4.505, 21.931], [9.25, 6.25, 23.892], [9.983, 2.831, 19.958], [1.237, 7.995, 22.132], [6.362, 5.801, 18.563], [5.371, 9.752, 22.415], [1.372, 9.715, 18.46], [6.419, 9.595, 16.552], [6.487, 8.002, 22.122], [3.607, 4.01, 16.369], [2.333, 8.645, 11.985], [4.658, 7.896, 15.502], [8.681, 0.586, 12.06], [2.248, 7.864, 14.345], [4.421, 1.563, 13.585], [2.914, 5.966, 16.132], [10.323, 7.674, 14.122], [4.342, 5.862, 14.088], [0.225, 0.105, 15.44], [7.026, 7.557, 15.201], [0.298, 6.353, 16.096], [8.212, 1.828, 14.303], [9.203, 5.128, 16.17], [8.662, 0.452, 15.837], [1.897, 1.0, 15.284], [2.746, 9.784, 19.868], [7.975, 6.62, 19.522], [9.829, 3.182, 16.49], [8.73, 6.083, 14.515], [2.042, 2.69, 16.44], [4.868, 0.515, 18.121]]}, "structure_after_r2SCAN": {"cell_angstrom": [10.5, 10.5, 29.0], "elements": "O O O O O Si Si O O O O O O O Si O O Si O O O Si Si Si Si O O Si O O O Si O Si O O O O O O O Si O O O Si O Si O O Si Si O O Si O Si O O Si Si O O O Si O Si O O Si O Si O O O O Hf Hf O Hf Hf O O O O O O O O Hf O O Hf Hf O Hf O Hf Hf O O O Hf O Hf Hf O Hf O Hf O O O O Hf O Hf Hf O Hf O Hf O Hf O O O O O O O O O O O O O O O Hf Hf Hf O O Zr Gd O O O Zr O Gd O O Gd O O Zr Gd Zr O O O O O O", "tags": "0001000011000001111000010111010011111001001001101011111011010011100111102112122122111112222121222111112112221121221212221112111222121122212121121111111111111111111111", "positions_angstrom": [[8.595, 2.858, 5.049], [7.49, 2.323, 7.359], [4.572, 2.184, 7.643], [4.206, 2.805, 10.447], [8.938, 7.068, 8.3], [7.246, 3.088, 5.95], [4.482, 1.883, 6.054], [7.182, 4.684, 6.232], [8.118, 3.232, 11.83], [2.968, 0.902, 9.261], [0.291, 10.341, 7.713], [3.583, 8.041, 5.597], [9.866, 8.601, 6.007], [5.073, 6.066, 6.161], [10.054, 2.414, 5.651], [10.308, 4.469, 11.475], [2.434, 4.522, 11.682], [4.354, 1.74, 9.209], [6.286, 1.649, 12.65], [5.875, 2.416, 5.37], [7.478, 7.368, 6.199], [3.532, 6.531, 6.201], [8.811, 2.454, 8.281], [3.583, 7.135, 14.956], [6.568, 6.095, 6.736], [8.846, 3.686, 9.293], [0.345, 9.514, 12.643], [5.065, 10.256, 11.017], [2.935, 6.519, 7.722], [3.697, 5.037, 9.475], [10.207, 0.818, 5.313], [3.209, 9.513, 6.185], [3.973, 0.228, 12.136], [9.517, 9.756, 11.766], [3.97, 7.222, 11.914], [5.55, 0.81, 9.858], [8.996, 1.148, 9.169], [2.65, 5.409, 5.387], [6.499, 6.269, 8.357], [4.168, 9.199, 10.156], [4.184, 0.282, 5.809], [2.167, 3.931, 5.928], [1.18, 5.686, 9.677], [8.343, 9.506, 7.826], [10.048, 2.59, 7.261], [7.733, 6.652, 9.335], [2.677, 0.215, 17.028], [9.527, 10.202, 8.723], [8.134, 5.658, 10.55], [0.786, 3.398, 5.225], [3.832, 4.307, 10.881], [4.963, 6.242, 12.603], [9.618, 9.471, 10.171], [1.646, 9.169, 10.022], [1.101, 5.426, 11.313], [2.064, 4.099, 7.563], [2.881, 9.769, 9.267], [5.057, 4.802, 11.855], [1.741, 9.798, 5.589], [8.861, 4.221, 10.817], [8.673, 8.107, 7.031], [3.147, 9.31, 7.787], [0.988, 6.755, 12.204], [6.45, 7.014, 12.773], [7.083, 8.172, 11.748], [3.262, 2.797, 5.524], [2.335, 5.307, 8.633], [7.116, 7.879, 10.185], [6.213, 9.509, 11.876], [7.89, 1.874, 12.706], [8.554, 8.488, 12.361], [0.245, 10.005, 6.123], [4.216, 2.925, 23.828], [10.413, 5.11, 18.196], [8.103, 1.078, 18.176], [1.774, 2.924, 23.889], [9.442, 1.006, 19.641], [2.923, 4.674, 23.463], [9.423, 8.173, 21.874], [9.599, 8.124, 19.829], [0.335, 6.423, 22.364], [9.464, 9.929, 23.824], [7.562, 6.181, 16.795], [4.091, 0.367, 14.933], [4.799, 3.171, 15.068], [5.719, 8.144, 18.395], [4.94, 4.724, 17.986], [9.463, 2.928, 23.827], [7.022, 2.926, 23.881], [2.922, 1.174, 23.462], [6.703, 1.176, 22.063], [5.35, 6.297, 20.216], [8.169, 4.675, 23.456], [3.792, 4.547, 19.698], [1.774, 9.922, 23.887], [0.337, 2.925, 22.358], [9.426, 1.182, 21.871], [0.874, 3.187, 17.974], [4.112, 1.269, 19.794], [8.286, 9.659, 19.729], [8.831, 8.958, 15.188], [0.42, 1.109, 18.268], [2.922, 8.172, 23.464], [2.906, 6.506, 19.623], [1.718, 6.591, 17.765], [5.585, 6.426, 22.354], [6.699, 4.676, 22.064], [8.17, 8.175, 23.456], [7.593, 4.343, 19.01], [6.695, 10.075, 18.538], [4.175, 1.176, 21.877], [0.414, 8.2, 18.267], [7.023, 6.426, 23.88], [4.216, 9.928, 23.834], [4.466, 9.795, 16.534], [4.174, 8.18, 21.877], [4.152, 8.116, 19.689], [8.172, 1.176, 23.454], [1.451, 1.175, 22.073], [0.338, 9.923, 22.358], [10.616, 6.439, 20.36], [9.266, 4.904, 19.814], [5.163, 2.952, 20.267], [5.585, 2.925, 22.355], [2.354, 4.664, 18.105], [2.53, 2.126, 13.607], [2.721, 2.674, 19.454], [1.449, 4.676, 22.077], [1.776, 6.423, 23.895], [4.218, 6.426, 23.831], [0.233, 9.946, 20.221], [7.024, 9.926, 23.882], [3.017, 8.34, 17.83], [5.488, 9.998, 20.271], [9.42, 4.682, 21.872], [4.172, 4.68, 21.874], [9.464, 6.425, 23.836], [10.199, 2.989, 19.946], [1.451, 8.17, 22.075], [6.582, 5.959, 18.548], [5.584, 9.927, 22.358], [1.58, 9.869, 18.442], [6.57, 9.812, 16.519], [6.701, 8.177, 22.065], [3.796, 4.17, 16.324], [2.404, 8.711, 11.971], [4.802, 8.081, 15.484], [8.744, 0.643, 12.038], [2.38, 8.0, 14.365], [4.486, 1.761, 13.483], [3.082, 6.156, 16.189], [10.486, 7.774, 14.153], [4.439, 5.964, 14.148], [0.368, 0.271, 15.41], [7.195, 7.664, 15.134], [0.464, 6.467, 16.122], [8.312, 1.951, 14.256], [9.377, 5.235, 16.171], [8.783, 0.619, 15.831], [2.024, 1.179, 15.253], [2.956, 9.972, 19.842], [8.199, 6.764, 19.504], [10.028, 3.293, 16.492], [8.89, 6.176, 14.513], [2.24, 2.856, 16.435], [5.021, 0.679, 18.079]]}, "run_times": ["melt and quench of 2 cells with the learned potential PET-MAD, 64 runs (166 atoms): 2,068 to 4,930 s each on 4 vCPUs (AMD EPYC, Intel Xeon).", "r²SCAN relaxation in VASP, 128 runs (166 atoms): 1,004 to 11,550 s each on 16 vCPUs (AMD EPYC, Intel Xeon).", "HSE06 single point in VASP, 4 runs (166 atoms): 1,607 to 2,056 s each on 16 vCPUs (AMD EPYC, Intel Xeon)."]}